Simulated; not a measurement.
{"formula": "C13H12O6", "space_group": "P2_1", "property": "band gap", "method": {"name": "HSE06, without phonons or spin–orbit coupling, but for the values that name the coupling", "program": "dft", "known_error": "In our tests on crystals of molecules or rare-gas atoms, HSE06's gap was 2 to 4.6 eV narrower than our G₀W₀'s and 3.8 narrower than one measured band gap, though 0.3 above one edge of absorption."}, "notes": ["HSE06's band edges were sought on its k-mesh, at points where the ground state's bands lie at or near their edges, and where its own levels pointed to a narrower gap. So a place that symmetry doesn't fix is usually taken from those bands, and is only rough.", "Coordinates of k are in the reciprocal axes of the conventional cell."], "structure": {"cell": {"a": 5.596, "b": 7.684, "c": 12.844, "beta": 97.95}, "sites": [["C", "2a", 0.0266, 0, 0.0231], ["C", "2a", 0.0189, 0.3996, 0.5671], ["C", "2a", 0.0849, 0.9793, 0.3529], ["C", "2a", 0.1012, 0.9009, 0.5352], ["C", "2a", 0.1508, 0.437, 0.1453], ["C", "2a", 0.1925, 0.5638, 0.2376], ["C", "2a", 0.2333, 0.4546, 0.9676], ["C", "2a", 0.3091, 0.0601, 0.3755], ["C", "2a", 0.322, 0.9851, 0.5579], ["C", "2a", 0.3549, 0.4727, 0.0807], ["C", "2a", 0.3879, 0.6892, 0.2077], ["C", "2a", 0.4268, 0.0651, 0.4779], ["C", "2a", 0.4469, 0.9897, 0.6686], ["H", "2a", -0.0093, 0.9792, 0.2731], ["H", "2a", 0.0215, 0.836, 0.5968], ["H", "2a", 0.0255, 0.6263, 0.2527], ["H", "2a", 0.132, 0.3031, 0.1704], ["H", "2a", 0.1921, 0.3358, 0.5845], ["H", "2a", 0.2363, 0.3152, 0.9469], ["H", "2a", 0.3516, 0.8277, 0.2115], ["H", "2a", 0.3828, 0.8828, 0.7151], ["H", "2a", 0.3924, 0.1196, 0.3128], ["H", "2a", 0.3996, 0.6284, 0.5038], ["H", "2a", 0.4884, 0.8878, 0.9006], ["H", "2a", 0.4942, 0.5467, 0.9], ["O", "2a", 0.0691, 0.9837, 0.9239], ["O", "2a", 0.1827, 0.0443, 0.0931], ["O", "2a", 0.3009, 0.4808, 0.33], ["O", "2a", 0.3188, 0.559, 0.8918], ["O", "2a", 0.4068, 0.1517, 0.7194], ["O", "2a", 0.416, 0.6513, 0.1022]], "relaxed_in": "r²SCAN+rVV10", "starting_structure": "a measured one from the Crystallography Open Database"}, "values": {"band_gap_eV": 5.04, "gap_type": "indirect, but nearly direct", "valence_top_at": "near k = (0.44, 0, −0.33)", "conduction_bottom_at": "near k = (0.22, 0, −0.33)", "least_direct_gap_eV": 5.05, "least_direct_gap_at": "near k = (0.44, 0, 0)", "band_gap_with_spin_orbit_eV": 5.04}, "ground_state": {"method": "r²SCAN+rVV10", "program": "dft", "energy_above_hull_meV_per_atom": 266, "band_gap_eV": 4.17, "magnetic_order": "none"}, "notes_on_the_results": {"notes": ["At their nearest, the two edges' k-points lie 0.25 Å⁻¹ apart.", "Spin–orbit coupling doesn't change the gap in r²SCAN on this structure, and so is taken not to change HSE06's.", "The remaining notes are on the crystal's structure and ground state.", "Its volume ends 6% smaller than in the measured structure from which it began. The calculation leaves out thermal and zero-point expansion."]}, "run_times": {"this_property": ["HSE06 single point with band energies (62 atoms, 18 k-points, bands at 9 k-points): 55 s on 16 vCPUs (AMD EPYC).", "r²SCAN single point, 2 runs (62 atoms): 11 s (16 k-points) and 49 s (72 k-points) on 16 vCPUs (Intel Xeon).", "r²SCAN single point with band energies, 3 runs (62 atoms, 16 k-points): from 24 s (bands at 33 k-points) to 60 s (bands at 76 k-points) on 16 vCPUs (Intel Xeon), summing to 2.0 min.", "r²SCAN+SOC single point with band energies (62 atoms, 16 k-points, with a search for the band edges over many further k-points): 5.9 min on 16 vCPUs (Intel Xeon).", "Together these used 2.6 vCPU-hours.", "Of these, the runs added for a study of the band edges with spin–orbit coupling (methods run: r²SCAN, r²SCAN+SOC) used 2.4 vCPU-hours.", "A calculation may also rest on runs that weren't added for it."]}}